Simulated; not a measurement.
{"formula": "GeH3SBr3", "space_group": "Pc", "property": "Bader charges", "method": {"name": "r²SCAN+rVV10, with Bader's analysis of the density", "program": "our DFT code", "known_error": "In our tests on over 100 crystals, our DFT code's and VASP's mean charges of an element differed by 0.01 e in the median, and by about 0.3 e at most, in perchlorates, where our DFT code's match a calculation with all the electrons."}, "notes": ["Sites are numbered by element in the order of the structure's list, and are given only where an element's atoms differ by 0.05 e or more.", "A Bader charge is not an oxidation state: in a salt it's usually smaller, and in an alloy it also counts how the atoms share the space.", "Our own script averages the atoms' charges, and gives any maximum of the density on a bond between two like atoms of a non-metal or metalloid to those atoms."], "caution": "The crystal's structure or ground state is in some doubt; see the notes after the results.", "structure": {"cell": {"a": 5.643, "b": 7.684, "c": 8.108, "beta": 90.99}, "sites": [["Ge", "2a", 0, 0.2276, 0], ["H", "2a", 0.3367, 0.3926, 0.5753], ["H", "2a", 0.5252, 0.2266, 0.7116], ["H", "2a", 0.6901, 0.3948, 0.5685], ["S", "2a", 0.5133, 0.2752, 0.5453], ["Br", "2a", 0.0212, 0.0479, 0.6617], ["Br", "2a", 0.0189, 0.4474, 0.2396], ["Br", "2a", 0.5434, 0.2304, 0.9815]], "relaxed_in": "r²SCAN+rVV10", "starting_structure": "a calculated one from the Alexandria database"}, "values": {"mean_charges_e": {"Ge": 0.98, "H": 0.16, "S": 0.23, "Br": -0.56}, "charges_of_unlike_sites_e": {"H1": 0.14, "H2": 0.2, "H3": 0.13}, "mean_basin_volumes_Å3": {"Ge": 18.5, "H": 5.0, "S": 25.8, "Br": 38.0}}, "ground_state": {"method": "r²SCAN+rVV10", "program": "our DFT code", "energy_above_hull_meV_per_atom": 18, "magnetic_order": "none"}, "notes_on_the_results": {"notes": ["The remaining notes are on the crystal's structure and ground state.", "The crystal's relaxation moved far from the starting structure.", "In our tests on crystals of molecules, so narrow a gap in r²SCAN+rVV10 was typically 25 to 40% narrower than HSE06's, which may itself be too narrow."]}, "run_times": {"this_property": ["Our DFT code, r²SCAN+rVV10 single point with Bader charges (16 atoms, 112 k-points): 19 s on 16 vCPUs (Intel Xeon)."]}}